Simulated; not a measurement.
{"compound": "Os(tmeda)(acac)2", "formula": "C16H30N2O4Os", "g_per_mol": 504.7, "ligands_with_charges_guessed_from_their_bond_lengths": {"tmeda": "CN(C)CCN(C)C, bound by 2 N in the start", "acac": "CC(=O)C=C(C)[O-], bound by 2 O in the start"}, "crystal": "This packing is hypothetical. The start is the measured structure of Ru(tmeda)(acac)2 (at 100 K, Halbach et al., 2012, doi:10.1039/c2dt30810j; COD 7019623), with its Ru replaced by Os. A real crystal of the compound, if there is one, may pack or join in another way, which would probably make it less volatile. As it's used here, it's in P-1 and is made of molecules, with 2 C16H30N2O4Os in a primitive cell.", "method": "Plane-wave PAW DFT in VASP 6.6.1, at 520 eV, without spin–orbit coupling. rev-vdW-DF2 relaxed the crystal, with its cell and in its starting symmetry unless a mode at Γ proved clearly unstable, and the free molecule. r²SCAN-D4, r²SCAN+rVV10 and, in all but the dearest crystals, PBE0-D4 are single points on those structures. The compound is taken to stay this crystal and to evaporate whole: melting, other crystal forms, the loss of a ligand and decomposition weren't calculated, so a value doesn't show that it can be sublimed. Each molecule is in a cube that keeps it over 9 Å from its images, with a dipole correction. The crystal's k-mesh is 2×2×2 for its energies, in a primitive cell of 7.8×9.8×12.9 Å, and repeats over at least 10.5 Å for its relaxation. PBE0's exact exchange is cut off at 7 Å in both phases. No larger or smaller molecule was tried in the vapour. Its vibrations weren't calculated, so it has no vapour pressure, and the crystal's stability is untested.", "known_errors": ["In a check against measurements, rev-vdW-DF2 met our marks for enthalpies and temperatures, but missed our mark for changes between like compounds. They're mostly halides, carbonyls, cyclopentadienyls and β-diketonates, with no amide or alkoxide. Some vibrations, single points and gases' shapes were redone after its first scores.", "On 69 measured crystals the enthalpy's mean error was 13% in rev-vdW-DF2, 13% in r²SCAN-D4, 19% in r²SCAN+rVV10 and 11% in PBE0-D4, with biases of +8%, +3%, +17% and +3%. Part of that is the measurements', as two of one compound differ by 13% on average, in the 39 that have several. In rev-vdW-DF2 the change between 92 like pairs was off by 14 kJ/mol (81% of its mean size), with the right sign in 40 of the 53 changes of 10 kJ/mol or more.", "On 29, the kelvins at which a measured pressure is reached were off by 8%, 12%, 8% and 12%, in that order of methods, and the pressures by a mean 1.0, 1.6, 1.0 and 1.7 powers of ten. For the 16 metal-organics, hypothetical packings included, log10 of the calculated pressure over the measured one averaged +1.2, +1.9, +0.1 and +2.4, and 9 M(acac)3's entropies of sublimation were 12 to 20% too high, which r²SCAN+rVV10's high enthalpies offset.", "Hypothetical packings were off by 24% in 25 enthalpies and 15% in 6 temperatures, in rev-vdW-DF2. The worst temperature, ZrBr4's, was off by -44%.", "A second DFT program, our DFT code, repeated 44 early crystals' static energies on the same structures. It differed by a mean 1.5% in r²SCAN+rVV10, but was always lower in rev-vdW-DF2: by 4 to 7% for compounds with carbon, and by up to 18% for halides.", "In small crystals, 680 eV (six tested) or finer grids (five) moved the static energies by 0.6% at most. Another 3 Å on the least vacuum and the mesh's least repeat (eleven) moved them by up to 0.3%, or 2% in SbI3. A larger cell for the vibrations moved six crystals' entropies by up to 1.6%, and their lowest optical modes by up to 7%, but in 39 whose first cell had forces of over 0.04 eV/Å it moved the entropy by up to 6%, and in 17 of those a low mode by 10 to 58%. ", "For a random 30 early molecules of over 35 atoms, a longer search of the gas's shapes, from another seed, gained at most 0.6 kJ/mol (0.3% of the static energy). "], "spin": {"net_unpaired_electrons": "0", "about": "The lowest that was found in r²SCAN, for the molecule in its starting shape. It's held in both phases, with the crystal's molecules parallel.", "others_in_kJ_per_mol_above_it": {"2": 146}}, "sublimation": [{"change": "Os(tmeda)(acac)2, crystal → Os(tmeda)(acac)2, gas", "static_energy_kJ_per_mol": {"rev-vdW-DF2": 135.5, "r²SCAN-D4": 124.6, "r²SCAN+rVV10": 142.9, "PBE0-D4": 116.0, "range": "26.9 kJ/mol, 21% of their mean size"}, "enthalpy_at_298_K_kJ_per_mol_guessed_as_2RT_less": {"rev-vdW-DF2": 130.5, "r²SCAN-D4": 119.6, "r²SCAN+rVV10": 137.9, "PBE0-D4": 111.1, "range": "26.8 kJ/mol, 21% of their mean size"}}], "parts_of_the_first_static_energy_kJ_per_mol": {"parting_the_rigid_molecules_in_rev-vdW-DF2": 141.9, "their_relaxing_in_the_gas_in_rev-vdW-DF2": -6.5, "the_D4_term_of_r²SCAN-D4": 82.6, "the_D4_term_of_PBE0-D4": 131.1}, "in_rev-vdW-DF2": {"mean_bonds_Å": {"relaxed_crystal": {"Os–O": 2.044, "Os–N": 2.159}, "gas": {"Os–O": 2.036, "Os–N": 2.16}}, "crystal": {"density_g_per_cm3": 1.848, "short_contacts_between_molecules_Å": {"H···H": 2.12, "C···H": 2.75, "O···H": 2.54}, "space_group": "P-1", "hall_symbol": "-P 1", "cell_Å_and_degrees": [7.814, 9.836, 12.948, 75.494, 87.93, 70.482], "fractional_sites": "Os 0.6155 0.6174 0.7488; O 0.4466 0.7392 0.8412; O 0.7756 0.7492 0.7165; O 0.7846 0.4936 0.6567; O 0.7671 0.4984 0.8873; N 0.4407 0.4841 0.7737; N 0.4383 0.7437 0.6082; C 0.6011 0.9178 0.8195; C 0.9862 0.3253 0.8051; C 0.4659 0.8567 0.8604; C 0.7431 0.8658 0.7541; C 0.9281 0.3800 0.6964; C 0.9105 0.3816 0.8925; C 0.3249 0.9325 0.9292; C 0.8761 0.9486 0.7238; C 0.0340 0.2984 0.6174; C 0.9977 0.3030 0.0029; C 0.5191 0.3432 0.7402; C 0.3940 0.4448 0.8873; C 0.3253 0.8948 0.6172; C 0.5422 0.7626 0.5105; C 0.2703 0.5818 0.7073; C 0.3177 0.6562 0.5981; H 0.5976 0.0175 0.8434; H 0.1086 0.2268 0.8240; H 0.1882 0.9751 0.8887; H 0.3179 0.8530 0.0050; H 0.3536 0.0262 0.9475; H 0.0018 0.8913 0.7757; H 0.9144 0.9506 0.6408; H 0.8214 0.0635 0.7327; H 0.0388 0.3764 0.5406; H 0.1739 0.2308 0.6488; H 0.9690 0.2213 0.6010; H 0.8944 0.2784 0.0577; H 0.1074 0.1978 0.0039; H 0.0559 0.3728 0.0352; H 0.4206 0.2826 0.7499; H 0.6431 0.2742 0.7906; H 0.5569 0.3663 0.6569; H 0.5189 0.3764 0.9365; H 0.2969 0.3833 0.8959; H 0.3346 0.5465 0.9144; H 0.2422 0.8854 0.6867; H 0.4157 0.9553 0.6285; H 0.2363 0.9564 0.5439; H 0.6321 0.8239 0.5209; H 0.6269 0.6525 0.5016; H 0.4489 0.8252 0.4391; H 0.1959 0.6655 0.7501; H 0.1814 0.5171 0.7002; H 0.1922 0.7296 0.5494; H 0.3914 0.5723 0.5550"}, "gas": {"Os(tmeda)(acac)2": {"search": "The learned potential OrbMol-v2 relaxed 16 shaken starts, with any groups turned, and no other isomer tried. DFT relaxed the shape that it has in the crystal's start, and the potential's lowest. They ended within 0.3 kJ/mol.", "ligand_atoms_at_bonding_distance": "Os has 2 N and 4 O", "dipole_D": 4.63, "structure_Å": "Os -0.098 -0.085 0.015; O -1.407 1.320 -0.671; O 1.313 0.293 -1.399; O 1.234 -1.470 0.698; O 0.695 1.453 1.083; N -1.548 -0.596 1.533; N -1.044 -1.657 -1.125; C 0.057 2.076 -2.426; C 2.462 0.114 2.030; C -1.125 2.108 -1.662; C 1.179 1.239 -2.276; C 2.213 -1.162 1.491; C 1.757 1.313 1.814; C -2.206 3.109 -1.987; C 2.370 1.409 -3.185; C 3.115 -2.319 1.844; C 2.231 2.591 2.462; C -0.956 -1.354 2.665; C -2.221 0.607 2.089; C -1.911 -1.138 -2.215; C -0.050 -2.581 -1.732; C -2.557 -1.439 0.820; C -1.865 -2.405 -0.125; H 0.125 2.819 -3.222; H 3.337 0.191 2.678; H -2.451 3.701 -1.091; H -1.907 3.791 -2.793; H -3.130 2.589 -2.293; H 3.250 1.715 -2.595; H 2.623 0.448 -3.661; H 2.191 2.160 -3.966; H 3.505 -2.786 0.926; H 3.960 -2.006 2.470; H 2.547 -3.095 2.385; H 1.408 3.056 3.028; H 3.079 2.422 3.138; H 2.533 3.312 1.686; H -1.737 -1.610 3.406; H -0.185 -0.731 3.137; H -0.476 -2.267 2.295; H -1.467 1.214 2.606; H -3.017 0.311 2.798; H -2.637 1.194 1.263; H -2.678 -0.475 -1.799; H -1.290 -0.552 -2.905; H -2.388 -1.976 -2.758; H -0.562 -3.423 -2.236; H 0.545 -2.016 -2.461; H 0.618 -2.949 -0.946; H -3.211 -0.755 0.259; H -3.186 -1.994 1.544; H -2.612 -3.047 -0.633; H -1.179 -3.061 0.431"}}}, "run_times": ["r²SCAN single point on a molecule, to choose its spin, in VASP, 2 runs (53 atoms): 66 to 190 s each on 16 vCPUs (AMD EPYC).", "rev-vdW-DF2 relaxation of a crystal and its cell in VASP (106 atoms): 932 s on 16 vCPUs (AMD EPYC).", "single points on a crystal, up to r²SCAN+rVV10, in VASP (106 atoms): 680 s on 16 vCPUs (AMD EPYC).", "single points on a crystal, up to PBE0, in VASP (106 atoms): 5,571 s on 16 vCPUs (AMD EPYC).", "rev-vdW-DF2 single point on a molecule in its crystal's shape, in VASP (53 atoms): 251 s on 16 vCPUs (AMD EPYC).", "a search of a molecule's shapes, with the learned potential OrbMol-v2 (53 atoms): 66 s on 8 vCPUs (Intel Xeon).", "rev-vdW-DF2 relaxation of a molecule in VASP, 2 runs (53 atoms): 1,105 to 1,135 s each on 16 vCPUs (AMD EPYC, Intel Xeon).", "single points on a molecule, up to r²SCAN+rVV10, in VASP (53 atoms): 530 s on 16 vCPUs (AMD EPYC).", "single points on a molecule, up to PBE0, in VASP (53 atoms): 276 s on 16 vCPUs (Intel Xeon)."]}